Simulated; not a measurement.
{"material": "amorphous SiO₂/largely crystalline HfO₂ with an oxide layer of 75% Te and 25% Ga", "family": "dipole layers between amorphous silica and largely crystalline hafnia", "design": {"dopant": "Ga", "codopant": "Te", "share": 75}, "added_cations_1e14_per_cm2": {"Ga": 1.81, "Te": 5.44}, "method": "Learned potentials made this structure. NEP89 quenched the two films, and PET-MAD relaxed them, and then, with every mass set to 25 u, melted the middle of the stack at 5000 K, held it at 3200 K for 4.5 ps, cooled it to 1400 K in 9 ps and then to 100 K, and relaxed it. r²SCAN at 500 eV (PAW, Γ point, dipole correction) then relaxed it for up to 12 steps, towards 0.12 eV/Å. Atoms tagged 0 stayed where the potentials put them, and those tagged 2 moved as one body. The undoped stacks' and crystalline oxides' values were calculated beforehand in the DFT code, with the same PAW files. A threshold shift is the vacuum step of a blank, which is the same stack with a layer of HfO₂, less this stack's.", "check_against_measurements": "This method missed its check: for six elements, differences between mean shifts were 0.32 V off, where 0.25 was allowed and predicting no change gives 0.44. That supports a large change's direction, and not its size. The other quantities are unchecked. No measured shift was compared for Ga. No measured shift was compared for Te.", "limits": "There is no silicon channel, gate metal or fixed charge, and the layer was put at the interface by hand. The potentials have no explicit long-range electrostatics. PET-MAD's energies favour large dipoles more than r²SCAN's do, so it probably exaggerates differences between layers. The slab's free faces can set its gap. The melt's height is fixed by an assumed volume for each oxide, which the added thickness mostly repeats.", "note": "This is one small glass. Its step scatters from glass to glass by 0.6 to 1.2 V, depending on the layer, so only the mean of many is a prediction. A state's shares are as the DFT code divides it among the atoms, and another division would give other shares.", "zero_of_the_shifts": "The blank only adds HfO₂ to HfO₂, which should shift nothing, yet its vacuum step lies 0.26 ± 0.05 V from that of the stack with no layer, for an unknown cause. So the zero of these shifts is unsure by about that much, and those from the blank were mostly more negative than the measured ones.", "threshold_shift_of_all_cells_V": {"mean": -0.64, "standard_error": 0.068, "cells": 127, "mean_from_the_stack_with_no_layer": -0.374}, "r2SCAN": {"vacuum_step_hafnia_less_silica_eV": -0.824, "slab_gap_eV": 3.194, "highest_filled_state_shares": {"O": 0.74, "Si": 0.0, "Hf": 0.02, "Te": 0.22, "Ga": 0.01}, "lowest_empty_state_shares": {"O": 0.42, "Si": 0.0, "Hf": 0.06, "Te": 0.51, "Ga": 0.0}, "threshold_shift_V": -0.768, "largest_force_left_eV_per_angstrom": 0.057, "dopants": {"Ga": {"effective_coordination_number": 3.93, "oxygen_bond_angstrom": 1.847, "share_of_its_oxygens_on_Si": 0.0, "share_of_its_oxygens_on_Hf": 0.5}, "Te": {"effective_coordination_number": 3.33, "oxygen_bond_angstrom": 1.928, "share_of_its_oxygens_on_Si": 0.1, "share_of_its_oxygens_on_Hf": 0.7}}, "Si_O_Si_bridges": 47, "oxygens_on_one_Si": 2, "O_O_bonds": 0}, "structure_from_the_learned_potentials": {"cell_angstrom": [10.5, 10.5, 30.0], "elements": "O O O Si O Si O Si O O O Si Si O Si O Si O O Si O O O Si Si O O O Si Si O Si O Si O Si O Si O Si O O Si O Si O O O O Si O O O O O O O O O O Si O Si O Si O O O O O Si O O O O O Hf O Hf Hf Hf Hf O O O O Hf O O Hf O O Hf O O Hf O O Hf O O O Hf O O O O Hf O Hf Hf O O O Hf O Hf O Hf O Hf O O Hf O O O O O O O O O O Hf Hf O Hf O Hf O O Hf O O O Te O O O Te O O O Ga Ga Te Te O O O Te O Te O O O", "tags": "00010110010111000001011011011100011010101001101101001010110000110101000111112111221121212222221222112111212122122211121211122221211211212212211211111111111111111111111", "positions_angstrom": [[5.747, 2.725, 7.834], [1.735, 3.892, 5.865], [0.318, 4.396, 8.012], [6.223, 3.08, 9.355], [6.294, 5.914, 7.694], [4.697, 3.863, 11.855], [1.335, 3.89, 10.28], [0.259, 4.372, 6.385], [9.318, 0.576, 5.604], [8.528, 4.162, 16.815], [5.131, 6.697, 5.598], [9.728, 8.767, 11.442], [0.526, 5.037, 9.469], [0.605, 2.209, 12.194], [8.843, 1.992, 6.264], [10.344, 5.91, 5.981], [7.461, 5.685, 8.796], [9.013, 8.357, 6.244], [1.593, 8.544, 7.968], [6.826, 8.009, 10.8], [6.5, 4.325, 5.643], [5.635, 8.844, 10.068], [10.0, 10.156, 12.296], [5.953, 2.95, 6.245], [1.564, 8.005, 9.478], [6.5, 7.571, 12.346], [3.918, 0.04, 8.83], [9.685, 5.395, 10.378], [9.652, 5.743, 11.988], [4.25, 8.944, 9.203], [9.634, 3.344, 5.774], [9.035, 6.769, 6.446], [1.346, 0.962, 8.636], [1.398, 3.641, 11.879], [2.08, 5.786, 15.869], [6.416, 5.857, 6.065], [0.358, 8.702, 10.287], [2.049, 9.017, 6.485], [6.674, 1.803, 10.295], [10.226, 0.905, 8.667], [7.07, 6.58, 10.074], [4.352, 7.884, 7.937], [3.193, 3.701, 6.593], [1.399, 6.399, 9.435], [6.644, 6.077, 13.027], [0.735, 9.336, 5.628], [3.005, 8.412, 10.123], [8.153, 5.434, 12.63], [9.304, 1.963, 7.833], [6.773, 1.645, 11.934], [8.743, 6.346, 8.018], [9.842, 10.011, 7.94], [5.362, 5.228, 12.453], [4.4, 3.028, 5.68], [8.217, 8.857, 10.824], [3.531, 5.275, 7.074], [5.008, 3.786, 10.234], [3.056, 3.695, 12.2], [7.236, 1.981, 5.929], [2.794, 10.474, 6.593], [9.833, 9.723, 6.34], [7.792, 6.409, 5.49], [9.845, 1.22, 11.78], [8.388, 1.824, 12.301], [3.943, 6.858, 6.701], [9.757, 1.1, 10.182], [7.516, 4.09, 9.113], [9.878, 7.349, 12.259], [2.828, 7.73, 5.887], [3.059, 2.506, 7.716], [2.815, 0.906, 7.945], [6.282, 0.258, 12.661], [2.454, 0.285, 20.286], [7.876, 5.018, 19.427], [5.766, 5.496, 20.612], [7.376, 7.806, 18.802], [0.53, 5.58, 24.079], [6.496, 6.213, 14.631], [9.35, 3.725, 18.798], [0.443, 0.971, 20.371], [2.28, 8.245, 22.975], [7.528, 5.581, 24.079], [0.542, 9.466, 19.464], [9.886, 7.131, 18.605], [7.53, 6.833, 22.496], [5.778, 2.762, 20.827], [9.279, 8.244, 22.978], [3.949, 4.873, 19.171], [7.527, 4.109, 22.692], [5.776, 2.994, 22.982], [0.528, 9.36, 22.692], [9.277, 4.433, 24.507], [7.53, 0.329, 24.085], [7.527, 1.583, 22.504], [3.072, 0.037, 15.322], [0.529, 0.328, 24.086], [5.783, 9.682, 24.507], [2.279, 4.431, 24.509], [3.829, 1.336, 16.828], [2.442, 2.776, 20.803], [7.531, 9.362, 22.688], [5.812, 8.023, 20.818], [7.443, 6.65, 20.452], [7.477, 2.629, 18.766], [5.774, 1.625, 24.458], [7.42, 10.319, 18.209], [2.277, 6.873, 24.447], [0.578, 6.842, 20.322], [5.778, 6.876, 24.449], [4.027, 5.581, 24.078], [5.918, 4.088, 19.088], [4.025, 4.108, 22.689], [9.277, 9.68, 24.51], [9.28, 1.623, 24.458], [2.486, 9.169, 18.9], [9.226, 7.796, 20.876], [5.784, 9.133, 18.939], [2.276, 1.621, 24.46], [9.14, 9.023, 18.897], [5.776, 4.435, 24.503], [4.191, 1.358, 20.248], [2.266, 5.506, 20.861], [9.684, 9.525, 17.013], [2.276, 2.991, 22.984], [0.528, 6.832, 22.494], [4.029, 6.834, 22.494], [2.281, 9.679, 24.505], [4.147, 7.921, 18.904], [9.281, 6.874, 24.451], [9.056, 0.082, 20.331], [2.332, 8.032, 20.806], [0.528, 1.581, 22.502], [9.103, 1.557, 16.093], [1.894, 0.535, 17.54], [9.277, 2.993, 22.983], [4.022, 6.575, 20.395], [4.026, 1.582, 22.502], [5.781, 8.245, 22.975], [0.077, 4.886, 20.009], [4.031, 0.328, 24.085], [4.033, 9.361, 22.691], [9.168, 2.662, 20.852], [7.536, 1.434, 20.352], [0.529, 4.108, 22.692], [5.84, 0.161, 20.375], [7.573, 9.842, 14.943], [6.911, 6.729, 16.536], [5.682, 2.721, 12.52], [5.922, 5.41, 17.42], [0.244, 2.218, 18.895], [5.782, 10.036, 14.444], [4.193, 10.385, 18.388], [1.851, 8.583, 16.874], [5.822, 8.263, 16.692], [1.552, 4.038, 16.038], [8.207, 0.038, 16.537], [1.295, 10.17, 15.958], [0.706, 6.631, 16.967], [4.54, 2.417, 18.535], [1.819, 6.799, 18.575], [0.433, 4.842, 12.54], [2.091, 4.172, 19.48], [5.534, 1.004, 15.618], [8.856, 3.218, 15.25], [0.424, 4.668, 17.471], [0.199, 3.416, 14.93], [2.88, 2.88, 16.209]]}, "structure_after_r2SCAN": {"cell_angstrom": [10.5, 10.5, 30.0], "elements": "O O O Si O Si O Si O O O Si Si O Si O Si O O Si O O O Si Si O O O Si Si O Si O Si O Si O Si O Si O O Si O Si O O O O Si O O O O O O O O O O Si O Si O Si O O O O O Si O O O O O Hf O Hf Hf Hf Hf O O O O Hf O O Hf O O Hf O O Hf O O Hf O O O Hf O O O O Hf O Hf Hf O O O Hf O Hf O Hf O Hf O O Hf O O O O O O O O O O Hf Hf O Hf O Hf O O Hf O O O Te O O O Te O O O Ga Ga Te Te O O O Te O Te O O O", "tags": "00010110010111000001011011011100011010101001101101001010110000110101000111112111221121212222221222112111212122122211121211122221211211212212211211111111111111111111111", "positions_angstrom": [[5.747, 2.725, 7.834], [1.735, 3.892, 5.865], [0.318, 4.396, 8.012], [6.241, 3.064, 9.347], [6.294, 5.914, 7.694], [4.737, 3.788, 11.845], [1.377, 3.886, 10.319], [0.259, 4.372, 6.385], [9.318, 0.576, 5.604], [9.503, 3.984, 16.316], [5.131, 6.697, 5.598], [9.761, 8.747, 11.42], [0.599, 5.019, 9.465], [0.6, 2.184, 12.144], [8.843, 1.992, 6.264], [10.344, 5.91, 5.981], [7.461, 5.685, 8.796], [9.013, 8.357, 6.244], [1.593, 8.544, 7.968], [6.858, 8.026, 10.752], [6.5, 4.325, 5.643], [5.675, 8.859, 10.016], [10.057, 10.134, 12.247], [5.953, 2.95, 6.245], [1.608, 7.977, 9.469], [6.533, 7.546, 12.279], [3.918, 0.04, 8.83], [9.75, 5.423, 10.322], [9.685, 5.746, 11.922], [4.27, 8.95, 9.195], [9.634, 3.344, 5.774], [9.035, 6.769, 6.446], [1.346, 0.962, 8.636], [1.441, 3.614, 11.929], [3.001, 5.823, 15.296], [6.416, 5.857, 6.065], [0.395, 8.649, 10.276], [2.049, 9.017, 6.485], [6.726, 1.775, 10.225], [10.226, 0.905, 8.667], [7.073, 6.579, 10.057], [4.352, 7.884, 7.937], [3.193, 3.701, 6.593], [1.494, 6.368, 9.401], [6.707, 6.028, 12.901], [0.735, 9.336, 5.628], [3.038, 8.407, 10.119], [8.19, 5.386, 12.485], [9.304, 1.963, 7.833], [6.826, 1.58, 11.858], [8.743, 6.346, 8.018], [9.842, 10.011, 7.94], [5.423, 5.156, 12.407], [4.4, 3.028, 5.68], [8.268, 8.833, 10.766], [3.531, 5.275, 7.074], [5.017, 3.736, 10.218], [3.102, 3.655, 12.208], [7.236, 1.981, 5.929], [2.794, 10.474, 6.593], [9.833, 9.723, 6.34], [7.792, 6.409, 5.49], [9.852, 1.188, 11.75], [8.421, 1.826, 12.254], [3.943, 6.858, 6.701], [9.74, 1.071, 10.162], [7.516, 4.09, 9.113], [9.897, 7.339, 12.253], [2.828, 7.73, 5.887], [3.059, 2.506, 7.716], [2.815, 0.906, 7.945], [6.455, 0.118, 12.45], [3.351, 0.227, 19.766], [8.839, 4.932, 18.967], [6.719, 5.444, 20.125], [8.292, 7.732, 18.247], [1.471, 5.503, 23.549], [6.666, 6.18, 14.499], [10.297, 3.655, 18.291], [1.33, 0.9, 19.837], [3.222, 8.168, 22.445], [8.47, 5.504, 23.549], [1.451, 9.444, 18.867], [10.802, 7.072, 18.045], [8.471, 6.756, 21.966], [6.714, 2.691, 20.321], [10.22, 8.167, 22.448], [4.893, 4.804, 18.699], [8.468, 4.032, 22.162], [6.717, 2.916, 22.451], [1.469, 9.282, 22.162], [10.218, 4.356, 23.977], [8.471, 0.252, 23.555], [8.468, 1.505, 21.974], [3.989, 0.076, 14.762], [1.47, 0.251, 23.556], [6.724, 9.604, 23.977], [3.22, 4.354, 23.979], [4.729, 1.356, 16.387], [3.378, 2.729, 20.266], [8.473, 9.285, 22.158], [6.764, 7.964, 20.291], [8.394, 6.596, 19.923], [8.407, 2.561, 18.264], [6.715, 1.548, 23.928], [8.332, 10.246, 17.637], [3.218, 6.796, 23.917], [1.502, 6.774, 19.782], [6.72, 6.799, 23.919], [4.969, 5.504, 23.547], [6.871, 4.012, 18.643], [4.966, 4.03, 22.159], [10.218, 9.603, 23.98], [10.221, 1.546, 23.928], [3.399, 9.103, 18.372], [10.17, 7.725, 20.332], [6.704, 9.089, 18.43], [3.217, 1.544, 23.93], [10.063, 8.976, 18.296], [6.717, 4.358, 23.973], [5.104, 1.269, 19.756], [3.198, 5.459, 20.311], [10.548, 9.438, 16.401], [3.218, 2.913, 22.454], [1.47, 6.755, 21.964], [4.97, 6.756, 21.964], [3.222, 9.602, 23.975], [5.067, 7.87, 18.421], [10.222, 6.797, 23.921], [9.956, -0.007, 19.786], [3.237, 7.971, 20.269], [1.47, 1.504, 21.972], [9.956, 1.387, 15.326], [2.804, 0.56, 16.964], [10.218, 2.916, 22.453], [4.973, 6.516, 19.889], [4.967, 1.505, 21.972], [6.723, 8.168, 22.445], [1.047, 4.817, 19.458], [4.972, 0.251, 23.555], [4.974, 9.284, 22.161], [10.132, 2.57, 20.321], [8.468, 1.36, 19.844], [1.47, 4.031, 22.162], [6.777, 0.112, 19.857], [8.234, 9.607, 14.432], [7.676, 6.719, 16.075], [5.701, 2.609, 12.464], [6.852, 5.414, 17.079], [1.133, 2.119, 18.334], [6.36, 9.767, 14.247], [5.084, 10.34, 17.913], [2.805, 8.601, 16.298], [6.625, 8.269, 16.321], [2.57, 4.062, 15.516], [9.032, -0.092, 15.904], [2.234, 10.168, 15.399], [1.619, 6.619, 16.412], [5.454, 2.367, 18.068], [2.727, 6.826, 18.01], [0.439, 4.844, 12.522], [3.06, 4.109, 18.954], [6.426, 0.813, 15.334], [9.872, 3.145, 14.718], [1.368, 4.683, 16.898], [1.262, 3.235, 14.48], [3.939, 2.954, 15.691]]}, "run_times": ["melt and quench of 2 cells with the learned potential PET-MAD, 64 runs (167 atoms): 2,304 to 5,700 s each on 4 vCPUs (AMD EPYC, Intel Xeon).", "r²SCAN relaxation, 128 runs (167 atoms): 124 to 1,288 s each on 16 vCPUs (AMD EPYC, Intel Xeon).", "HSE06 single point, 3 runs (167 atoms): 437 to 602 s each on 16 vCPUs (AMD EPYC)."]}